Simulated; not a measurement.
{"series": "Ni(tmeda)Cl2* + Al(N(CH3)2)2* → Ni(tmeda)Cl* + Al(N(CH3)2)2Cl* (tmeda is tetramethylethylenediamine, C6H16N2), on the clean faces of conductors", "what_changes": "the face", "about": "These values are gathered from the members' own records, and the series may have further members that aren't given here. A pair of members is compared in the methods that have both. The methods disagree on it if two put it in opposite orders, each by more than any stated margin, and it's otherwise too close to tell if one is within that margin. Signs are counted likewise. A percentage is null where the mean size is within the margin. Agreement between methods doesn't show that they're right.", "quantities": [{"quantity": "the reaction's energy, in eV", "methods_and_checks": ["Plane-wave PAW DFT. rev-vdW-DF2 made the structures and vibrations, from starts that learned potentials proposed, and r²SCAN+rVV10, optB88-vdW and RPBE are single points on those structures. optB88-vdW is close kin to rev-vdW-DF2, so their agreement shows little, and RPBE has no dispersion, so it binds large fragments too weakly. A star marks what is adsorbed. Each fragment is alone in its cell on a clean face, where a film that grows is crowded and rough. Energies are electronic, with no zero-point energy unless they say so. Against 9 binding energies of H, O and small molecules on Ru, Rh and Ir, derived from measurements, the mean absolute error was 0.33 eV (29% of the mean size) in rev-vdW-DF2, 0.49 (43%) in r²SCAN+rVV10, 0.33 (29%) in optB88-vdW and 0.29 (25%) in RPBE. In rev-vdW-DF2, all of them were too strong. RPBE's error is mostly that of NH₃ and two alkanes, which it binds too weakly or not at all. In rev-vdW-DF2, 7 differences between them of over 0.2 eV (0.61 on average) were 25% off, and 100% had the right sign. So rev-vdW-DF2 missed our pass mark (0.2 eV and 25%, with differences under 50% off and 85% right in sign). Trends between faces are barely tested. No measured case had a halogen, a precursor or a large ligand, or was on Mo or a compound. In all 26 whole reactions that were checked against tabulated enthalpies (of metal halides, carbonyls and RuO₄), all four methods put the way from the gaseous precursor to the film too far uphill, by a mean 1.6 to 1.9 eV a molecule (47% to 57% of the mean size). Their spread doesn't show this error, and how it's shared among the steps is unknown."], "members": [{"member": "NiAl(100)", "rev-vdW-DF2": -0.49, "r²SCAN+rVV10": -0.44, "optB88-vdW": -0.57, "RPBE": -0.53}, {"member": "NiAl(110)", "note": "Ni(tmeda)Cl2* is taken as it lands from the gas, with no full bond from its Ni to the slab. A form with one may be much lower, and may be the one in which it lands on another face.", "rev-vdW-DF2": -1.71, "r²SCAN+rVV10": -1.35, "optB88-vdW": -1.74, "RPBE": -1.33}, {"member": "Ni₂Al₃(10-11)", "rev-vdW-DF2": -0.95, "r²SCAN+rVV10": -0.96, "optB88-vdW": -1.03, "RPBE": -1.13}], "agreement": {"margin": 0.05, "all methods but RPBE": {"on_each_member's_sign": {"agree": 3, "disagree": 0}, "on_each_pair's_order": {"agree": 3, "disagree": 0}}, "all methods": {"on_each_member's_sign": {"agree": 3, "disagree": 0}, "on_each_pair's_order": {"agree": 3, "disagree": 0}}, "r²SCAN+rVV10 against rev-vdW-DF2": {"on_each_member's_sign": {"agree": 3, "disagree": 0}, "on_each_pair's_order": {"agree": 3, "disagree": 0}, "mean_difference": 0.133, "mean_absolute_difference_as_percent_of_the_mean_size": 13.3, "mean_absolute_difference_in_changes_between_members_as_percent_of_their_mean_size": 30.3}, "optB88-vdW against rev-vdW-DF2": {"on_each_member's_sign": {"agree": 3, "disagree": 0}, "on_each_pair's_order": {"agree": 3, "disagree": 0}, "mean_difference": -0.0633, "mean_absolute_difference_as_percent_of_the_mean_size": 6.0, "mean_absolute_difference_in_changes_between_members_as_percent_of_their_mean_size": 4.1}, "RPBE against rev-vdW-DF2": {"on_each_member's_sign": {"agree": 3, "disagree": 0}, "on_each_pair's_order": {"agree": 3, "disagree": 0}, "mean_difference": 0.0533, "mean_absolute_difference_as_percent_of_the_mean_size": 19.0, "mean_absolute_difference_in_changes_between_members_as_percent_of_their_mean_size": 45.9}}}, {"quantity": "the barrier, as the rise from the reactants to the highest of them, the top and the products, in eV", "methods_and_checks": ["Plane-wave PAW DFT. rev-vdW-DF2 made the structures and vibrations, from starts that learned potentials proposed, and r²SCAN+rVV10, optB88-vdW and RPBE are single points on those structures. optB88-vdW is close kin to rev-vdW-DF2, so their agreement shows little, and RPBE has no dispersion, so it binds large fragments too weakly. A star marks what is adsorbed. Each fragment is alone in its cell on a clean face, where a film that grows is crowded and rough. Energies are electronic, with no zero-point energy unless they say so. Against 15 barriers of small molecules on Ru, Rh, Ir and NiAl, derived from measurements (three are those of functionals that match molecular beams, one of them RPBE), the mean absolute error was 0.41 eV (46% of the mean size) in rev-vdW-DF2, 0.50 (55%) in r²SCAN+rVV10, 0.35 (39%) in optB88-vdW and 0.16 (18%) in RPBE. On average rev-vdW-DF2 put the 7 from the gas 0.56 eV (77%) too low, the 5 splittings on the surface 0.29 eV (31%) too low and the 3 recombinations 0.28 eV (22%) too high. In rev-vdW-DF2, 29 differences between them of over 0.2 eV (0.87 on average) were 58% off, and 86% had the right sign. So rev-vdW-DF2 missed our pass mark (0.2 eV and 25%, with differences under 50% off and 85% right in sign). RPBE met it. Trends between faces are barely tested. No measured case had a halogen, a precursor or a large ligand, or was on Mo or a silicide. In all 26 whole reactions that were checked against tabulated enthalpies (of metal halides, carbonyls and RuO₄), all four methods put the way from the gaseous precursor to the film too far uphill, by a mean 1.6 to 1.9 eV a molecule (47% to 57% of the mean size). Their spread doesn't show this error, and how it's shared among the steps is unknown."], "members": [{"member": "NiAl(100)", "rev-vdW-DF2": 0.89, "r²SCAN+rVV10": 1.02, "optB88-vdW": 0.76, "RPBE": 0.94}, {"member": "NiAl(110)", "note": "In DFT a rough band between a minimum of the reactants and one of the products showed no saddle above both, so the top is the highest minimum on it. Ni(tmeda)Cl2* is taken as it lands from the gas, with no full bond from its Ni to the slab. A form with one may be much lower, and may be the one in which it lands on another face.", "r²SCAN+rVV10": 0.35, "optB88-vdW": 0.21, "RPBE": 0.4}, {"member": "Ni₂Al₃(10-11)", "rev-vdW-DF2": 0.5, "r²SCAN+rVV10": 0.66, "optB88-vdW": 0.43, "RPBE": 0.23}]}]}